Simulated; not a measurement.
{"formula": "Zr4GaSnN2", "space_group": "P-6m2", "property": "orbital make-up of the electronic states", "method": {"name": "r²SCAN, with Löwdin's projections of the states", "program": "our DFT code", "known_error": "In our tests on 61 crystals, our DFT code and VASP agreed within 0.05 eV on a centre and 1 point on a share nine times in ten, but another choice of orbitals often changes a share by 10 to 60% of itself, and typically moves a centre by 0.1 eV, or by 0.3 for an early metal's d and 0.7 for a metal's p."}, "notes": ["Our DFT code projects the states on free atoms' orbitals, made orthogonal by Löwdin's method, and our own script averages over energy, so counts and shares are approximate.", "A shell's centre is the mean energy of the middle 80% of its filled states, over all its element's atoms, and its marks are the means around their 10% and 90% points. Its count includes its share of the bonds, so a formally empty shell has one too.", "What a shell has below the lowest energy that is counted, as in the 2s bands of N, O and F, is left out, so its count can be short.", "Energies are from the Fermi level, and states are counted down to −12 eV, or −17 for Ga 4s and Sn 5s. A shell may have gaps between its marks, so its centre is a mean and needn't be a level. Weight in a distant band can pull a mark far out, and the centre too.", "Densities of states are of both spins, and are converged to about 5%, except beside narrow peaks and in dips. Those at the Fermi level are averaged over about 0.1 eV, so beside a steep edge they take in its tail.", "The rest of the states lies in shells that aren't named, such as most elements' outer s, or in no orbital, as between the atoms. Most metals' empty p shells aren't projected on, so their neighbours' counts and shares take in part of that weight.", "These states are calculated without spin–orbit coupling, which would split Sn 5p."], "structure": {"cell": {"a": 3.284, "c": 14.301}, "sites": [["Zr", "2g", 0, 0, 0.3319], ["Zr", "2h", "1/3", "2/3", 0.1553], ["Ga", "1a", 0, 0, 0], ["Sn", "1d", "1/3", "2/3", 0.5], ["N", "2i", "2/3", "1/3", 0.2418]], "relaxed_in": "r²SCAN", "starting_structure": "a calculated one from the Open Quantum Materials Database"}, "values": {"filled_shells": {"Zr 4d": {"electrons_per_atom": 2.8, "centre_eV": -2.97, "lower_mark_eV": -6.1, "upper_mark_eV": -0.5}, "Ga 4s": {"electrons_per_atom": 1.2, "centre_eV": -6.19, "lower_mark_eV": -8.3, "upper_mark_eV": -3.7}, "Ga 4p": {"electrons_per_atom": 2.2, "centre_eV": -2.38, "lower_mark_eV": -6.4, "upper_mark_eV": -1.0}, "Sn 5s": {"electrons_per_atom": 1.4, "centre_eV": -7.99, "lower_mark_eV": -10.5, "upper_mark_eV": -4.0}, "Sn 5p": {"electrons_per_atom": 2.7, "centre_eV": -3.5, "lower_mark_eV": -7.6, "upper_mark_eV": -1.5}, "N 2p": {"electrons_per_atom": 4.0, "centre_eV": -5.45, "lower_mark_eV": -6.3, "upper_mark_eV": -4.4}}, "states_at_the_fermi_level_per_eV_per_atom": 0.41, "mean_states_per_eV_per_atom_in_ranges_from_the_fermi_level": {"−1.5 to 0 eV": 0.37, "−0.3 to 0 eV": 0.38, "0 to 0.3 eV": 0.45, "0 to 1.5 eV": 0.54}, "shares_at_the_fermi_level_percent": {"Zr 4d": 75, "Ga 4p": 8, "Sn 5p": 7, "N 2p": 4, "Sn 5s": 1, "Ga 4s": 1, "the rest": 4}, "states_at_the_fermi_level_per_eV_per_atom_of_its_element": {"Zr 4d": 0.62, "Ga 4s": 0.021, "Ga 4p": 0.25, "Sn 5s": 0.037, "Sn 5p": 0.22, "N 2p": 0.073}}, "ground_state": {"method": "r²SCAN", "program": "our DFT code", "energy_above_hull_meV_per_atom": 90, "magnetic_order": "none"}, "notes_on_the_results": {"notes": ["Within 1.5 eV of the Fermi level the density of states, per eV and atom and averaged over about 0.1 eV, is highest (0.83) at +1.45 eV. Within 1.5 eV of the Fermi level it is lowest (0.26) at −1.05 eV."]}, "run_times": {"this_property": ["Our DFT code, r²SCAN single point with density of states (8 atoms, 432 k-points, 2,645-point k-mesh for the density of states): 1.7 min on 4 vCPUs (Intel Xeon)."]}}